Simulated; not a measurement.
{"formula": "Y3Mg2Au3In", "space_group": "Amm2", "property": "relaxed structure and formation energy", "method": {"name": "r²SCAN", "program": "our DFT code", "known_error": "On alloys and other crystals with few anions or none in our tests, it missed measured formation enthalpies by 0.05 eV per atom and volumes by 1.5% on average. Its competing phases and elements may have used any of our builds. Put on one zero, their energies agreed within 0.13 meV per atom in nine of ten, but about one magnetic run in fifty ended in another state."}, "notes": ["A learned potential took the relaxation's first steps, and DFT finished it. No distortion of lower symmetry was looked for, except any that an order of spins or orbitals brings, so the crystal may be unstable against one.", "The values with spin–orbit coupling rest on a further run, with no atom moved. All the others leave it out. In our tests on six compounds, our DFT code and VASP differed by 0.01 eV per atom on average in the coupling's effect on the formation energy.", "The hull is built from a list of measured and predicted phases of these elements, in the same method. Most of those were relaxed by a learned potential and then loosely by DFT, which in a few left the potential's cell as it was.", "In our tests the cohesive energies of 22 transition metals missed by 0.4 eV per atom on average, and a compound carries its elements' errors in proportion.", "The states at the Fermi level are averaged over about 0.1 eV.", "A label such as Y1 counts that element's sites, in the structure's order.", "The formation energy is relative to hcp Y (ferromagnetic in r²SCAN, unlike the real metal; the moments lower that metal by about 40 meV per Y atom), hcp Mg, fcc Au and tetragonal In.", "Our list of phases has no other structure of this formula, so none was compared."], "values": {"formation_energy_eV_per_atom": -0.797, "energy_above_hull_meV_per_atom": 0, "cohesive_energy_eV_per_atom": 3.96, "band_gap_eV": 0.0, "states_at_fermi_level_per_eV_per_atom": 0.64, "unenhanced_sommerfeld_coefficient_mJ_per_K2_per_mol_of_atoms": 1.51, "density_g_per_cm3": 8.31, "volume_Å3_per_atom": 22.67, "magnetic_order": "none", "formation_energy_with_spin_orbit_eV_per_atom": -0.828, "band_gap_with_spin_orbit_eV": 0.0, "states_at_fermi_level_with_spin_orbit_per_eV_per_atom": 0.59, "dimensions_of_bonding": 3, "is_polar": true, "nearest_neighbours_Å": {"Mg–Au": 2.73, "Au–In": 2.88, "Y–Au": 3.04}, "neighbours": {"Y1": "5 Au (1 at 3.06 and 4 at 3.07 Å), 2 In at 3.27 Å and 4 Mg at 3.42 Å", "Y2": "5 Au (2 at 3.04, 2 at 3.09 and 1 at 3.16 Å), 4 Mg (2 at 3.31 and 2 at 3.40 Å) and 2 In at 3.36 Å", "Mg": "4 Au (2 at 2.73, 1 at 2.89 and 1 at 2.90 Å), 1 Mg at 3.26 Å, 1 In at 3.30 Å and 6 Y (2 at 3.31, 2 at 3.40 and 2 at 3.42 Å)", "Au1": "4 Mg at 2.73 Å, 2 In at 2.88 Å and 3 Y (1 at 3.06 and 2 at 3.16 Å)", "Au2": "2 Mg at 2.89 and 2.90 Å, 1 In at 2.97 Å and 6 Y (2 at 3.04, 2 at 3.07 and 2 at 3.09 Å)", "In": "4 Au (2 at 2.88 and 2 at 2.97 Å), 6 Y (2 at 3.27 and 4 at 3.36 Å) and 2 Mg at 3.30 Å"}, "shortest_distances_of_other_pairs_Å": {"Y–Y": 3.94}, "lowest_mixture_of_other_formulas": [{"formula": "YMgAu", "space_group": "P-62m", "share_of_atoms": 0.5, "formation_energy_eV_per_atom": -0.738, "structure_is_from": "the Materials Project"}, {"formula": "Y3MgAu3In2", "space_group": "Amm2", "share_of_atoms": 0.5, "formation_energy_eV_per_atom": -0.839, "structure_is_from": "OQMD"}], "energy_above_that_mixture_meV_per_atom": -9}, "structure": {"cell": {"a": 4.048, "b": 13.144, "c": 7.668}, "sites": [["Y", "2a", 0, 0, 0], ["Y", "4d", 0, 0.2027, 0.3788], ["Mg", "4e", 0.5, 0.1241, 0.7093], ["Au", "2a", 0, 0, 0.6012], ["Au", "4e", 0.5, 0.1699, 0.0791], ["In", "2b", 0.5, 0, 0.3348]], "relaxed_in": "r²SCAN", "before_relaxation": {"source": "a guess, made by putting other elements into another crystal's structure, and relaxing or resizing it with learned potentials", "space_group": "Amm2", "cell": {"a": 3.957, "b": 13.297, "c": 7.769}, "sites": [["Y", "2a", 0, 0, 0], ["Y", "4d", 0, 0.2018, 0.3784], ["Mg", "4e", 0.5, 0.1243, 0.7114], ["Au", "2a", 0, 0, 0.6002], ["Au", "4e", 0.5, 0.1708, 0.0785], ["In", "2b", 0.5, 0, 0.3314]]}}, "notes_on_the_results": {"notes": ["The relaxed crystal is itself among the listed phases, one built by analogy with a form of Ce₃Mg₂Au₃In.", "No lower state came from starting with parallel or opposed spins."]}, "run_times": {"relaxation_and_ground_state": ["The learned potential PET-MAD, first guess at the structure, which DFT may not use (9 atoms): 12 s on 4 vCPUs (AMD EPYC).", "Our DFT code, r²SCAN single point, 10 runs (9 atoms): from 14 s (168 k-points, light settings) to 39 s (480 k-points) on 4 vCPUs (AMD EPYC), summing to 4.4 min.", "Our DFT code, r²SCAN single point, 4 runs (18 atoms, spin-polarised, light settings): from 18 s (75 k-points) to 23 s (90 k-points) on 16 vCPUs (AMD EPYC), summing to 82 s.", "Our DFT code, r²SCAN relaxation, 2 runs (9 atoms): 12 s (180 k-points, 4 steps) and 23 s (480 k-points, 5 steps) on 16 vCPUs (AMD EPYC).", "Our DFT code, r²SCAN single point with band energies (9 atoms, 224 k-points, bands at 196 k-points): 14 s on 16 vCPUs (AMD EPYC).", "Our DFT code, r²SCAN single point with density of states (9 atoms, 96 k-points, 768-point k-mesh for the density of states): 14 s on 16 vCPUs (AMD EPYC).", "Our DFT code, r²SCAN+SOC single point with density of states (9 atoms, 96 k-points, 768-point k-mesh for the density of states): 46 s on 16 vCPUs (AMD EPYC).", "Together these used 69 vCPU-minutes."]}}